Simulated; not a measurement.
{"formula": "Na4Sc3CrO8", "space_group": "R-3m", "property": "effective masses", "method": {"name": "r²SCAN+U without spin–orbit coupling or phonons, as the bare bands' conductivity masses, averaged over each edge's carriers at 300 K", "program": "The DFT code and BoltzTraP2 26.3.1"}, "notes": ["A carrier's mass is the harmonic mean over directions.", "The distance to the next band is the least at one k-point, among the states within 0.1 eV of the edge.", "The masses are averaged over magnetic domains.", "The moments are held in their order, which a real crystal may have lost at 300 K. Another order, even of nearly the same energy, can halve or double a heavy mass.", "The calculated cell is nearly 8 copies of a smaller one. That folds the bands, so the next band can be the same one, brought from another wavevector.", "These masses can depend strongly on the U, and with the same U two codes differed by a quarter in one of our tests. Real carriers in such a crystal may hop as small polarons, which are left out.", "The remaining notes are on the crystal's structure and ground state.", "In our tests on oxides, the gap in r²SCAN with a U missed measured ones by 0.5 eV on average, and was about as often too wide as too narrow.", "r²SCAN+U can choose the wrong magnetic order, or give one to a crystal that really has none."], "caution": "Some of these results are doubtful; see the notes after them.", "structure": {"cell": {"a": 6.221, "c": 16.14}, "sites": [["Na", "3a", 0, 0, 0], ["Na", "9e", 0.5, 0, 0], ["Sc", "9d", 0.5, 0, 0.5], ["Cr", "3b", 0, 0, 0.5], ["O", "6c", 0, 0, 0.235], ["O", "18h", 0.1623, 0.8377, 0.5677]], "relaxed_in": "r²SCAN+U (U = 1 eV on Cr)", "starting_structure": "a calculated one from the Alexandria database"}, "values": {"electron_mass_mₑ": 2.1, "electron_masses_by_direction_mₑ": {"in the ab plane": 1.7, "along c": 3.5}, "electron_density_of_states_mass_mₑ": 2.1, "effective_density_of_conduction_states_at_300_K_per_cm3": 7.7e+19, "distance_to_the_next_conduction_band_of_its_spin_eV": 0.21, "hole_mass_mₑ": 4.3, "hole_masses_by_direction_mₑ": {"in the ab plane": 3.4, "along c": 8.5}, "hole_density_of_states_mass_mₑ": 4.7, "effective_density_of_valence_states_at_300_K_per_cm3": 2.6e+20, "distance_to_the_next_valence_band_of_its_spin_eV": 0.09}, "ground_state": {"method": "r²SCAN+U", "program": "dft", "energy_above_hull_meV_per_atom": 18, "magnetic_order": "antiferromagnetic"}, "notes_on_the_results": {"on_the_method": {"known_error": "We have no test on magnets or on bands as narrow as its holes', whose masses depend strongly on the functional and the U, and whose real carriers often hop as small polarons."}}, "run_times": {"this_property": ["r²SCAN+U single point with band energies, 5 runs (32 atoms, 108 k-points, spin-polarised): from 43 s (bands at 275 k-points) to 2.7 min (bands at 190 k-points) on 16 vCPUs, summing to 7.0 min.", "BoltzTraP2, band interpolation and Boltzmann transport (32 atoms, 12 bands, 489 irreducible k-points): 6 s on 4 vCPUs (AMD EPYC).", "Together these used 1.9 vCPU-hours."]}}